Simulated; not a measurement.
{"material": "amorphous Al₀.₉Y₀.₁O₁.₅ on SiGe", "family": "amorphous insulators on silicon, germanium and other cubic channels", "design": {"channel": "SiGe", "host": "Al", "guest": "Y", "share": 0.1, "nitrogen": 0}, "what": "one cell of amorphous Al₀.₉Y₀.₁O₁.₅", "formula": "Al43Y5O72", "method": "Quenched from the melt with the learned potential PET-MAD, which also gave the vibrations, and relaxed with its cell in r²SCAN (our DFT code). The gap with vibrations is from one snapshot, so its difference from the gap at rest is noisy. A gap is at Γ. It passes over one filled level for every 20 anions, and up to as many empty ones that are spread over fewer than ten atoms. Our DFT code is version 0.2.0, and VASP is version 6.6.1, in our patched build r10. PET-MAD gives forces in two ways, as the gradient of its energy and by a quicker direct prediction, which needn't agree with it. This cell was quenched with the gradient, and the glasses in the method's own check against measurements with the direct forces. The optical permittivity is from r²SCAN in VASP.", "check_against_measurements": {"summary": "This method failed its check, against internal photoemission from one group on 12 channels and photoemission from seven groups on silicon. Between channels, a change in the insulator's conduction edge over the channel's valence edge was 0.68 eV off (root mean square), where 0.5 was allowed and predicting no change gives 0.70. A change of insulator was 0.69 eV off for electrons, against 0.64, and 0.87 for holes, against 0.92. Without silica, both were about twice as far off as predicting no change. Against internal photoemission, the conduction edges of insulators other than silica lay 0.5 eV too low on silicon, on average, and 0.5 eV too high on germanium. Barriers for holes were 0.7 eV too high on average, and Al₂O₃'s and HfO₂'s on silicon 0.9 to 2.3 eV too high. Nine of the alloy channels weren't compared, SiGe among them. The channel's gap, which the barrier for electrons subtracts, is unchecked, as are the density, the permittivity and the bonds.", "properties": {}}, "caveats": ["By our own rule, a cell is partly crystallised if its cations' strongest Bragg peak is over half a perfect crystal's. Glassy ones have 0.15 to 0.4 of it, and some lie between.", "The hybrid's gaps of these glasses can miss those of real films by about 2 eV either way. Silica's is 9.9 eV against a measured 8.9 (Afanas'ev and Stesmans, 2000)."], "quench_ps": 13.8, "partly_crystallised": false, "density_g_cm3": 3.428, "optical_permittivity_zz": 2.917, "gap_ev": {"r2scan": 4.329, "hse06": 5.391, "dielectric_dependent_pbe0": 7.05, "dielectric_dependent_pbe0_with_vibrations": 6.714}, "cations": {"Al": {"anions_around": 4.605, "median_bond_angstrom": 1.816}, "Y": {"anions_around": 7.6, "median_bond_angstrom": 2.314}}, "largest_force_left_ev_angstrom": 0.04, "structure_from_learned_potential": {"lattice_angstrom": [[11.036, 0.0, 0.0], [0.0, 11.036, 0.0], [0.0, 0.0, 11.036]], "sites_fractional": [["O", 0.4859, 0.2134, 0.729], ["Al", 0.8724, 0.7956, 0.2902], ["Al", 0.3398, 0.305, 0.1966], ["Al", 0.9928, 0.8776, 0.8303], ["Al", 0.4501, 0.5048, 0.7623], ["O", 0.3204, 0.8162, 0.8283], ["O", 0.841, 0.4791, 0.0111], ["O", 0.8318, 0.1439, 0.5879], ["O", 0.5889, 0.0212, 0.1998], ["Al", 0.7466, 0.0194, 0.13], ["O", 0.4388, 0.8702, 0.3435], ["Al", 0.0466, 0.7257, 0.0674], ["O", 0.8683, 0.3303, 0.7118], ["O", 0.8127, 0.3812, 0.232], ["Al", 0.6858, 0.1883, 0.9525], ["Al", 0.9616, 0.1077, 0.4286], ["O", 0.6369, 0.61, 0.9073], ["Al", 0.0838, 0.9297, 0.2897], ["O", 0.6624, 0.5169, 0.4567], ["Al", 0.5166, 0.4916, 0.5162], ["O", 0.7061, 0.0126, 0.9765], ["O", 0.0833, 0.6702, 0.412], ["O", 0.6501, 0.7194, 0.5954], ["O", 0.5669, 0.4577, 0.6661], ["O", 0.1092, 0.4163, 0.6399], ["O", 0.0365, 0.3485, 0.0978], ["Al", 0.9389, 0.4737, 0.1551], ["O", 0.4872, 0.2787, 0.2632], ["Al", 0.1436, 0.1139, 0.612], ["O", 0.0078, 0.8166, 0.1918], ["O", 0.3, 0.6904, 0.2798], ["O", 0.6478, 0.8306, 0.8321], ["Al", 0.9655, 0.3747, 0.5891], ["O", 0.8861, 0.1179, 0.1437], ["O", 0.3595, 0.0969, 0.3957], ["O", 0.2785, 0.0142, 0.62], ["O", 0.8079, 0.1339, 0.3644], ["O", 0.4154, 0.8734, 0.0783], ["Al", 0.7719, 0.6152, 0.5515], ["Al", 0.4309, 0.2528, 0.874], ["O", 0.3061, 0.4261, 0.1012], ["O", 0.424, 0.3599, 0.4943], ["Al", 0.5995, 0.8884, 0.2885], ["Al", 0.5205, 0.1561, 0.1455], ["Al", 0.1513, 0.4521, 0.0234], ["Y", 0.6872, 0.5309, 0.2644], ["Al", 0.2416, 0.1067, 0.2718], ["Al", 0.2896, 0.7042, 0.9347], ["Al", 0.3017, 0.8201, 0.1806], ["O", 0.2561, 0.2313, 0.6014], ["O", 0.8506, 0.7099, 0.4412], ["O", 0.5788, 0.4748, 0.1012], ["O", 0.993, 0.5046, 0.8279], ["Al", 0.9542, 0.583, 0.3871], ["O", 0.8806, 0.9824, 0.7912], ["O", 0.119, 0.9556, 0.864], ["Al", 0.1566, 0.4727, 0.7816], ["Al", 0.6017, 0.8659, 0.5673], ["O", 0.5203, 0.1838, 0.9813], ["O", 0.037, 0.0273, 0.5461], ["O", 0.9202, 0.2317, 0.9149], ["O", 0.7244, 0.1445, 0.8007], ["Al", 0.7985, 0.2267, 0.2348], ["Al", 0.7183, 0.976, 0.8051], ["O", 0.1676, 0.3521, 0.8914], ["Al", 0.3562, 0.1368, 0.6848], ["Al", 0.1136, 0.3616, 0.3675], ["O", 0.0201, 0.2706, 0.4696], ["O", 0.5967, 0.1818, 0.4937], ["O", 0.2192, 0.9589, 0.1928], ["O", 0.0605, 0.5699, 0.089], ["Y", 0.5742, 0.7814, 0.0132], ["O", 0.2018, 0.7753, 0.0498], ["Al", 0.992, 0.1999, 0.057], ["O", 0.702, 0.347, 0.8902], ["Al", 0.8802, 0.3852, 0.8711], ["Al", 0.9285, 0.6484, 0.805], ["O", 0.9534, 0.7523, 0.9355], ["Y", 0.6679, 0.279, 0.6648], ["Y", 0.2628, 0.9831, 0.9801], ["O", 0.2239, 0.2734, 0.2949], ["O", 0.4252, 0.6063, 0.4547], ["Al", 0.141, 0.197, 0.8691], ["O", 0.58, 0.7173, 0.2501], ["Al", 0.3401, 0.9448, 0.4678], ["Al", 0.8917, 0.1464, 0.7469], ["O", 0.863, 0.6206, 0.2391], ["Al", 0.2663, 0.3883, 0.5713], ["O", 0.6652, 0.9845, 0.6473], ["Al", 0.3598, 0.7663, 0.6802], ["O", 0.2129, 0.5699, 0.9013], ["O", 0.0173, 0.4625, 0.3016], ["O", 0.4447, 0.4124, 0.8956], ["O", 0.6595, 0.9293, 0.4306], ["Al", 0.4352, 0.4958, 0.0341], ["O", 0.0586, 0.1675, 0.7364], ["O", 0.8951, 0.5015, 0.5195], ["Al", 0.685, 0.4786, 0.9786], ["O", 0.1974, 0.8959, 0.4101], ["O", 0.081, 0.0929, 0.3104], ["O", 0.7531, 0.871, 0.2023], ["O", 0.3012, 0.1531, 0.8428], ["Al", 0.2374, 0.6302, 0.4361], ["O", 0.2169, 0.4661, 0.4392], ["O", 0.3495, 0.1521, 0.1416], ["Al", 0.7163, 0.0712, 0.4985], ["O", 0.1284, 0.1366, 0.0156], ["O", 0.9437, 0.9163, 0.3772], ["Al", 0.4645, 0.2238, 0.4171], ["O", 0.2452, 0.7144, 0.5801], ["O", 0.4422, 0.8651, 0.5784], ["O", 0.6844, 0.2024, 0.1223], ["Al", 0.6429, 0.6842, 0.7596], ["O", 0.4714, 0.6603, 0.7408], ["Y", 0.0527, 0.8229, 0.5354], ["Al", 0.4465, 0.7098, 0.3393], ["O", 0.7929, 0.6164, 0.7234], ["O", 0.4181, 0.648, 0.0109], ["O", 0.9972, 0.7622, 0.7157], ["O", 0.3103, 0.4695, 0.7012]]}, "structure_after_r2scan": {"lattice_angstrom": [[11.144, -0.263, -0.232], [-0.263, 10.749, 0.044], [-0.232, 0.044, 11.16]], "sites_fractional": [["O", 0.4679, 0.2122, 0.7276], ["Al", 0.8822, 0.7851, 0.2868], ["Al", 0.3465, 0.3056, 0.1958], ["Al", 0.9925, 0.8942, 0.8254], ["Al", 0.426, 0.5113, 0.7652], ["O", 0.3409, 0.8297, 0.8393], ["O", 0.8382, 0.4908, 0.0153], ["O", 0.8371, 0.1941, 0.5946], ["O", 0.6101, 0.0224, 0.199], ["Al", 0.7439, 0.9888, 0.114], ["O", 0.4521, 0.8911, 0.3306], ["Al", 0.0451, 0.7245, 0.0574], ["O", 0.8369, 0.3512, 0.7313], ["O", 0.816, 0.3769, 0.2381], ["Al", 0.679, 0.2185, 0.9549], ["Al", 0.9823, 0.0825, 0.4014], ["O", 0.6398, 0.6311, 0.8991], ["Al", 0.1018, 0.912, 0.2834], ["O", 0.6624, 0.491, 0.4662], ["Al", 0.523, 0.4991, 0.5279], ["O", 0.6864, 0.957, 0.9677], ["O", 0.0886, 0.6723, 0.4241], ["O", 0.6475, 0.7013, 0.5761], ["O", 0.5585, 0.4796, 0.6842], ["O", 0.073, 0.3707, 0.6435], ["O", 0.0317, 0.3425, 0.1041], ["Al", 0.9408, 0.4727, 0.1598], ["O", 0.4964, 0.2874, 0.2612], ["Al", 0.0836, 0.1922, 0.6003], ["O", 0.0119, 0.8101, 0.1845], ["O", 0.3155, 0.7025, 0.3102], ["O", 0.6287, 0.8355, 0.7625], ["Al", 0.9189, 0.3559, 0.5947], ["O", 0.8695, 0.1047, 0.1363], ["O", 0.3715, 0.1056, 0.3996], ["O", 0.3358, 0.972, 0.6311], ["O", 0.8268, 0.1276, 0.3657], ["O", 0.4224, 0.8783, 0.081], ["Al", 0.7751, 0.6079, 0.545], ["Al", 0.4243, 0.2503, 0.8729], ["O", 0.3064, 0.4243, 0.0983], ["O", 0.4371, 0.352, 0.5053], ["Al", 0.6199, 0.8832, 0.2953], ["Al", 0.5276, 0.1533, 0.1422], ["Al", 0.1472, 0.443, 0.0199], ["Y", 0.6888, 0.5306, 0.2742], ["Al", 0.2509, 0.1026, 0.276], ["Al", 0.2764, 0.7017, 0.9262], ["Al", 0.3483, 0.8347, 0.2127], ["O", 0.2443, 0.2119, 0.6014], ["O", 0.8488, 0.6989, 0.4321], ["O", 0.5805, 0.4936, 0.1], ["O", 0.99, 0.5095, 0.8264], ["Al", 0.9601, 0.577, 0.3915], ["O", 0.8729, 0.9947, 0.8071], ["O", 0.1261, 0.9794, 0.8435], ["Al", 0.139, 0.4466, 0.7771], ["Al", 0.6267, 0.8655, 0.5789], ["O", 0.5161, 0.1775, 0.9778], ["O", 0.0401, 0.0413, 0.5481], ["O", 0.8876, 0.2401, 0.929], ["O", 0.7053, 0.1464, 0.8152], ["Al", 0.796, 0.2165, 0.2322], ["Al", 0.7136, 0.9771, 0.8021], ["O", 0.1491, 0.3319, 0.8958], ["Al", 0.336, 0.1177, 0.6928], ["Al", 0.12, 0.3572, 0.3633], ["O", 0.0325, 0.2516, 0.4515], ["O", 0.6149, 0.1925, 0.4848], ["O", 0.2358, 0.9467, 0.1975], ["O", 0.064, 0.5661, 0.0825], ["Y", 0.5315, 0.8005, 0.9409], ["O", 0.1882, 0.7825, 0.0201], ["Al", 0.9818, 0.1928, 0.0572], ["O", 0.6831, 0.3691, 0.891], ["Al", 0.8688, 0.4023, 0.881], ["Al", 0.9302, 0.6561, 0.7966], ["O", 0.9523, 0.7604, 0.9262], ["Y", 0.6468, 0.2835, 0.6695], ["Y", 0.2622, 0.9775, 0.9957], ["O", 0.2347, 0.2754, 0.2949], ["O", 0.4144, 0.5965, 0.4805], ["Al", 0.1318, 0.1602, 0.869], ["O", 0.587, 0.7118, 0.3092], ["Al", 0.3622, 0.9516, 0.4663], ["Al", 0.8723, 0.1663, 0.7695], ["O", 0.8714, 0.614, 0.2378], ["Al", 0.2894, 0.3683, 0.5643], ["O", 0.6903, 0.0081, 0.6376], ["Al", 0.3657, 0.798, 0.6781], ["O", 0.2098, 0.5574, 0.8874], ["O", 0.0272, 0.4645, 0.3034], ["O", 0.4355, 0.4138, 0.8962], ["O", 0.6772, 0.9329, 0.4374], ["Al", 0.4338, 0.4994, 0.0331], ["O", 0.0294, 0.1726, 0.7478], ["O", 0.8906, 0.492, 0.5152], ["Al", 0.6828, 0.5025, 0.9813], ["O", 0.2141, 0.9103, 0.4128], ["O", 0.091, 0.0813, 0.2869], ["O", 0.7592, 0.8574, 0.2098], ["O", 0.2939, 0.1473, 0.8475], ["Al", 0.2423, 0.6292, 0.4499], ["O", 0.2158, 0.4576, 0.4553], ["O", 0.3551, 0.1485, 0.1446], ["Al", 0.7348, 0.087, 0.4968], ["O", 0.1079, 0.118, 0.0202], ["O", 0.9666, 0.9064, 0.3738], ["Al", 0.482, 0.2298, 0.4126], ["O", 0.2482, 0.7236, 0.5899], ["O", 0.4656, 0.8357, 0.5408], ["O", 0.6809, 0.2196, 0.1142], ["Al", 0.6359, 0.6624, 0.7384], ["O", 0.4585, 0.6706, 0.7443], ["Y", 0.0806, 0.8382, 0.5446], ["Al", 0.4601, 0.7287, 0.3975], ["O", 0.7935, 0.617, 0.7151], ["O", 0.4062, 0.6496, 0.0019], ["O", 0.9949, 0.7789, 0.7108], ["O", 0.2924, 0.449, 0.6992]]}, "run_times": ["r²SCAN and HSE06 on the channel's crystal in our DFT code (8 atoms): 40 s on 16 vCPUs (AMD EPYC).", "melt and quench of the insulator on the channel with PET-MAD, 10 runs (244 atoms): 1,298 to 1,813 s each on 16 vCPUs (AMD EPYC).", "r²SCAN relaxation of the stack in our DFT code, 10 runs (244 atoms): 127 to 325 s each on 16 vCPUs (AMD EPYC, Intel Xeon).", "melt, quench and vibrations of the glass with PET-MAD, on its energy's gradient, 6 runs (120 atoms): 4,502 to 6,477 s each on 4 vCPUs (AMD EPYC).", "r²SCAN relaxation of the glass in our DFT code, 6 runs (120 atoms): 83 to 500 s each on 16 vCPUs (AMD EPYC, Intel Xeon).", "levels of the glass in our DFT code, once with HSE06 and twice with dielectric-dependent PBE0, 6 runs (120 atoms): 126 to 377 s each on 16 vCPUs (AMD EPYC, Intel Xeon)."]}